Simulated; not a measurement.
{"formula": "CoAs3", "space_group": "Im-3", "property": "the optical frequencies, with the atoms that move in each", "method": {"name": "lattice dynamics at Γ, starting from the crystal as relaxed in HSEsol", "program": "our DFT code", "run_in": "HSEsol", "as_run": ["Our DFT code calculated the vibrations at Γ by perturbation theory in HSEsol, for the relaxed crystal. The force constants come from a coarser k-mesh than usual, and are corrected by the change that r²SCAN shows between the two."], "in_general": "The harmonic frequencies at the zone centre of the primitive cell are calculated in the ground state's own method and magnetic order, for a metal or an insulator. They leave out the longitudinal shift, anharmonicity and the rest of the zone, so they can't show that a crystal is stable. Against 15 or more crystals' measurements, r²SCAN's and HSE06's highest frequency was typically 2 or 3% off, more if soft. Our DFT code gives the force constants, or VASP the forces on displaced atoms, from which our own scripts take them. The scripts impose the crystal's symmetry and the acoustic sum rule, and find the modes."}, "notes": ["Our DFT code calculated the vibrations at Γ by perturbation theory in HSEsol, for the relaxed crystal. The force constants come from a coarser k-mesh than usual, and are corrected by the change that r²SCAN shows between the two."], "values": {"lowest_optical_vibration_at_Γ_in_cm⁻¹": 129, "highest_vibration_at_Γ_without_the_longitudinal_shift_in_cm⁻¹": 350}, "structure": {"cell": {"a": 8.095}, "sites": [["Co", "8c", 0.25, 0.25, 0.25], ["As", "24g", 0, 0.1508, 0.3425]], "relaxed_in": "HSEsol", "starting_structure": "a measured one from the Crystallography Open Database"}, "notes_on_the_results": {"notes": ["Optical vibrations at Γ in cm⁻¹, each with the element that has the largest share of its kinetic energy: 129 (×3, 98% As), 136 (×3, 100% As), 171 (65% As), 174 (×3, 86% As), 182 (×3, 100% As), 195 (×2, 63% As), 219 (×2, 100% As), 225 (×3, 90% As), 234 (×3, 100% As), 239 (100% As), 260 (×3, 63% As), 262 (×3, 100% As), 277 (100% As), 290 (×2, 100% As), 316 (×3, 78% Co), 330 (×3, 62% Co), 331 (65% Co), 344 (×2, 63% Co), 350 (×3, 74% Co). In a polar crystal these are the transverse frequencies.", "Each element's frequency in cm⁻¹, if one of its atoms moved in every primitive cell, all in step, with the other atoms held, as a root mean square over sites and directions: Co 299 and As 223. The root mean square of all the frequencies at Γ, with the three acoustic ones as zero, is 244 cm⁻¹."]}, "run_times": {"this_calculation": ["Our DFT code, HSEsol DFPT Γ-point phonons with their ground state (16 atoms, 3×3×3 k-mesh): 8.8 min on 16 vCPUs (AMD EPYC).", "Our DFT code, r²SCAN DFPT Γ-point phonons with their ground state, 2 runs (16 atoms): 90 s (3×3×3 k-mesh) and 11 min (6×6×6 k-mesh) on 16 vCPUs (AMD EPYC).", "Together these used 5.8 vCPU-hours."]}}